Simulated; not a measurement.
{"formula": "Sc6Ag5Au", "space_group": "Cmmm", "property": "relaxed structure and formation energy", "method": {"name": "r²SCAN", "program": "dft", "known_error": "On alloys and other crystals with few anions or none in our tests, it missed measured formation enthalpies by 0.05 eV per atom and volumes by 1.5% on average. Its competing phases and elements may have used any of our builds. Put on one zero, their energies agreed within 0.13 meV per atom in nine of ten, but about one magnetic run in fifty ended in another state."}, "notes": ["A learned potential took the relaxation's first steps, and DFT finished it. No distortion of lower symmetry was looked for, except any that an order of spins or orbitals brings, so the crystal may be unstable against one.", "The values with spin–orbit coupling rest on a further run, with no atom moved. All the others leave it out.", "The hull is built from a list of measured and predicted phases of these elements, in the same method. Most of those were relaxed by a learned potential and then loosely by DFT, which in a few left the potential's cell as it was.", "In our tests the cohesive energies of 22 transition metals missed by 0.4 eV per atom on average, and a compound carries its elements' errors in proportion.", "The states at the Fermi level are averaged over about 0.1 eV.", "A label such as Sc1 counts that element's sites, in the structure's order.", "The formation energy is relative to hcp Sc (ferromagnetic in r²SCAN, unlike the real metal; the moments lower that metal by about 40 meV per Sc atom), fcc Ag and fcc Au.", "Our list of phases has no other structure of this formula, so none was compared."], "structure": {"cell": {"a": 4.82, "b": 14.474, "c": 6.812}, "sites": [["Sc", "4k", 0, 0, 0.2544], ["Sc", "8n", 0, 0.3351, 0.2504], ["Ag", "2b", 0.5, 0, 0], ["Ag", "4i", 0, 0.1656, 0], ["Ag", "4j", 0, 0.1715, 0.5], ["Au", "2c", 0.5, 0, 0.5]], "relaxed_in": "r²SCAN", "before_relaxation": {"source": "a calculated one from the Alexandria database", "space_group": "Cmmm", "cell": {"a": 4.864, "b": 14.597, "c": 6.811}, "sites": [["Sc", "4k", 0, 0, 0.2536], ["Sc", "8n", 0, 0.3351, 0.2504], ["Ag", "2b", 0.5, 0, 0], ["Ag", "4i", 0, 0.1662, 0], ["Ag", "4j", 0, 0.1708, 0.5], ["Au", "2c", 0.5, 0, 0.5]]}}, "values": {"formation_energy_eV_per_atom": -0.372, "energy_above_hull_meV_per_atom": 12, "cohesive_energy_eV_per_atom": 3.87, "band_gap_eV": 0.0, "states_at_fermi_level_per_eV_per_atom": 0.68, "unenhanced_sommerfeld_coefficient_mJ_per_K2_per_mol_of_atoms": 1.59, "density_g_per_cm3": 7.03, "volume_Å3_per_atom": 19.8, "magnetic_order": "none", "formation_energy_with_spin_orbit_eV_per_atom": -0.382, "band_gap_with_spin_orbit_eV": 0.0, "states_at_fermi_level_with_spin_orbit_per_eV_per_atom": 0.7, "dimensions_of_bonding": 3, "is_polar": false, "nearest_neighbours_Å": {"Sc–Ag": 2.92, "Sc–Au": 2.93}, "neighbours": {"Sc1": "2 Au at 2.93 Å, 6 Ag (2 at 2.96, 2 at 2.97 and 2 at 2.99 Å) and 6 Sc (1 at 3.35, 4 at 3.39 and 1 at 3.47 Å)", "Sc2": "7 Ag at 2.92 to 2.99 Å, 1 Au at 2.93 Å and 6 Sc at 3.39 to 3.45 Å", "Ag1": "8 Sc (4 at 2.93 and 4 at 2.97 Å), 4 Ag at 3.40 Å and 2 Au at 3.41 Å", "Ag2": "8 Sc (4 at 2.95, 2 at 2.96 and 2 at 2.99 Å) and 6 Ag (2 at 3.40, 2 at 3.41 and 2 at 3.43 Å)", "Ag3": "8 Sc (2 at 2.92, 4 at 2.95 and 2 at 2.99 Å), 4 Ag (2 at 3.31 and 2 at 3.41 Å) and 2 Au at 3.46 Å", "Au": "8 Sc at 2.93 Å and 6 Ag (2 at 3.41 and 4 at 3.46 Å)"}, "lowest_mixture_of_other_formulas": [{"formula": "ScAg", "space_group": "Pm-3m", "share_of_atoms": 0.5, "formation_energy_eV_per_atom": -0.266, "structure_is_from": "the Materials Project"}, {"formula": "ScAg2", "space_group": "I4/mmm", "share_of_atoms": 0.25, "formation_energy_eV_per_atom": -0.292, "structure_is_from": "the Materials Project"}, {"formula": "Sc2Au", "space_group": "Pnma", "share_of_atoms": 0.25, "formation_energy_eV_per_atom": -0.715, "structure_is_from": "the Materials Project"}], "energy_above_that_mixture_meV_per_atom": 12}, "notes_on_the_results": {"notes": ["No lower state came from starting with parallel or opposed spins."]}, "run_times": {"relaxation_and_ground_state": ["The learned potential PET-MAD, first guess at the structure, which DFT may not use (12 atoms): 13 s on 4 vCPUs (AMD EPYC).", "r²SCAN single point, 8 runs (12 atoms): from 15 s (144 k-points, light settings) to 35 s (144 k-points, spin-polarised, light settings) on 4 vCPUs (AMD EPYC), summing to 3.3 min.", "r²SCAN single point, 3 runs: from 10 s (12 atoms, 420 k-points) to 19 s (24 atoms, 72 k-points, spin-polarised, light settings) on 16 vCPUs (AMD EPYC), summing to 40 s.", "r²SCAN relaxation, 2 runs (12 atoms, 4 steps): 11 s (160 k-points) and 16 s (420 k-points) on 16 vCPUs (AMD EPYC).", "r²SCAN single point with band energies (12 atoms, 192 k-points, bands at 190 k-points): 14 s on 16 vCPUs (AMD EPYC).", "r²SCAN single point with density of states (12 atoms, 72 k-points, 576-point k-mesh for the density of states): 12 s on 16 vCPUs (AMD EPYC).", "r²SCAN+SOC single point with density of states (12 atoms, 72 k-points, 576-point k-mesh for the density of states): 38 s on 16 vCPUs (Intel Xeon).", "Together these used 49 vCPU-minutes."]}}